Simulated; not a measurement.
{"material": "amorphous SiO₂/largely crystalline HfO₂ with an oxide layer of 75% Te and 25% Zr", "family": "dipole layers between amorphous silica and largely crystalline hafnia", "design": {"dopant": "Te", "codopant": "Zr", "share": 25}, "added_cations_1e14_per_cm2": {"Te": 5.44, "Zr": 1.81}, "method": "Learned potentials made this structure. NEP89 quenched the two films, and PET-MAD relaxed them, and then, with every mass set to 25 u, melted the middle of the stack at 5000 K, held it at 3200 K for 4.5 ps, cooled it to 1400 K in 9 ps and then to 100 K, and relaxed it. r²SCAN at 500 eV (PAW, Γ point, dipole correction) then relaxed it for up to 12 steps, towards 0.12 eV/Å. Atoms tagged 0 stayed where the potentials put them, and those tagged 2 moved as one body. The undoped stacks' and crystalline oxides' values were calculated beforehand in the DFT code, with the same PAW files. A threshold shift is the vacuum step of a blank, which is the same stack with a layer of HfO₂, less this stack's.", "check_against_measurements": "This method missed its check: for six elements, differences between mean shifts were 0.32 V off, where 0.25 was allowed and predicting no change gives 0.44. That supports a large change's direction, and not its size. The other quantities are unchecked. No measured shift was compared for Te. No measured shift was compared for Zr.", "limits": "There is no silicon channel, gate metal or fixed charge, and the layer was put at the interface by hand. The potentials have no explicit long-range electrostatics. PET-MAD's energies favour large dipoles more than r²SCAN's do, so it probably exaggerates differences between layers. The slab's free faces can set its gap. The melt's height is fixed by an assumed volume for each oxide, which the added thickness mostly repeats.", "note": "This is one small glass. Its step scatters from glass to glass by 0.6 to 1.2 V, depending on the layer, so only the mean of many is a prediction. A state's shares are as the DFT code divides it among the atoms, and another division would give other shares.", "zero_of_the_shifts": "The blank only adds HfO₂ to HfO₂, which should shift nothing, yet its vacuum step lies 0.26 ± 0.05 V from that of the stack with no layer, for an unknown cause. So the zero of these shifts is unsure by about that much, and those from the blank were mostly more negative than the measured ones.", "threshold_shift_of_all_cells_V": {"mean": -0.697, "standard_error": 0.067, "cells": 126, "mean_from_the_stack_with_no_layer": -0.439}, "r2SCAN": {"vacuum_step_hafnia_less_silica_eV": 0.078, "slab_gap_eV": 3.112, "highest_filled_state_shares": {"O": 0.75, "Si": 0.0, "Hf": 0.03, "Te": 0.2, "Zr": 0.02}, "lowest_empty_state_shares": {"O": 0.45, "Si": 0.04, "Hf": 0.0, "Te": 0.48, "Zr": 0.02}, "threshold_shift_V": -1.939, "largest_force_left_eV_per_angstrom": 0.119, "dopants": {"Te": {"effective_coordination_number": 3.19, "oxygen_bond_angstrom": 1.926, "share_of_its_oxygens_on_Si": 0.11, "share_of_its_oxygens_on_Hf": 0.56}, "Zr": {"effective_coordination_number": 5.61, "oxygen_bond_angstrom": 2.104, "share_of_its_oxygens_on_Si": 0.0, "share_of_its_oxygens_on_Hf": 0.67}}, "Si_O_Si_bridges": 47, "oxygens_on_one_Si": 2, "O_O_bonds": 0}, "structure_from_the_learned_potentials": {"cell_angstrom": [10.5, 10.5, 30.0], "elements": "O O O O Si O Si O O O O O Si O O Si Si Si O Si Si O O O Si O Si O O Si O O O Si O O O O O Si Si O O Si O O O O O Si Si O O O O O O Si Si O Si O O O Si Si O O Si O O Si O Hf Hf O O O O O O O O O O O O Hf O O Hf Hf O O O Hf Hf O O Hf O Hf Hf O Hf Hf Hf Hf O O Hf O Hf O O O O O O O O O O Hf O O O O Hf Hf Hf Hf O O O O Hf O Hf O O Hf O O Te O O O O Te O Zr Zr O Te O O O O Te O O O O Te O Te O", "tags": "010011110010000101000110111100010010000011101100100010111111000110101101212112222211122112221222111211121121112222121111211121222112122222212111111111111111111111111111", "positions_angstrom": [[7.958, 3.794, 7.709], [6.084, 8.513, 10.144], [5.118, 6.359, 5.409], [9.864, 5.05, 6.158], [2.894, 9.713, 9.578], [0.715, 2.821, 9.754], [3.351, 4.338, 11.219], [6.42, 10.084, 12.179], [9.252, 0.925, 7.86], [0.346, 1.408, 5.727], [2.399, 3.585, 12.313], [6.62, 9.999, 7.723], [1.799, 3.466, 8.671], [5.679, 4.941, 7.498], [5.818, 0.955, 5.55], [0.195, 7.841, 12.171], [1.825, 1.175, 6.405], [5.97, 8.56, 11.78], [1.164, 7.209, 6.616], [4.845, 2.131, 6.1], [5.746, 4.946, 5.865], [6.497, 3.673, 9.771], [6.805, 2.263, 11.955], [1.703, 10.051, 6.41], [0.926, 1.317, 10.299], [2.594, 8.899, 15.036], [8.082, 6.402, 11.872], [7.447, 4.895, 11.987], [5.318, 7.782, 7.738], [0.31, 5.913, 7.19], [3.46, 8.271, 6.064], [3.215, 5.975, 11.18], [8.858, 8.914, 8.889], [5.643, 9.071, 8.672], [0.251, 9.861, 16.278], [2.117, 8.838, 8.489], [7.311, 4.863, 5.4], [4.976, 3.59, 5.348], [1.847, 2.175, 7.693], [2.095, 8.552, 6.89], [9.411, 7.505, 9.466], [0.009, 9.347, 12.799], [7.854, 0.562, 10.193], [9.296, 1.217, 6.231], [9.511, 6.77, 12.619], [3.064, 3.849, 9.653], [4.357, 10.012, 8.99], [9.771, 6.56, 8.215], [8.27, 6.7, 10.294], [6.4, 3.652, 8.182], [5.002, 7.804, 6.138], [8.697, 2.614, 5.655], [0.105, 7.815, 10.539], [8.28, 0.032, 5.681], [10.393, 0.159, 9.912], [8.784, 0.78, 12.732], [4.886, 4.057, 11.714], [8.986, 0.01, 9.155], [7.465, 0.786, 11.768], [1.692, 7.382, 12.653], [6.719, 10.214, 6.085], [3.318, 1.574, 5.827], [5.481, 2.404, 7.611], [0.766, 1.319, 11.9], [10.355, 0.468, 12.973], [8.514, 4.124, 6.212], [2.374, 0.692, 9.948], [6.064, 8.851, 5.461], [6.434, 3.738, 11.372], [7.016, 7.494, 12.494], [1.253, 4.799, 7.922], [3.09, 7.476, 11.785], [6.307, 2.443, 22.828], [8.754, 9.542, 20.578], [7.771, 2.441, 24.22], [2.459, 4.318, 20.129], [10.262, 4.067, 20.948], [1.054, 5.944, 22.831], [1.054, 9.448, 22.828], [1.056, 2.447, 22.837], [9.029, 9.457, 22.63], [3.818, 7.697, 24.587], [7.689, 7.677, 20.702], [10.182, 0.633, 21.019], [4.834, 4.108, 21.048], [6.624, 4.189, 24.65], [3.781, 9.458, 22.631], [0.903, 0.724, 19.36], [4.923, 9.39, 19.079], [3.816, 4.195, 24.597], [5.194, 7.692, 23.121], [7.776, 5.94, 24.219], [5.071, 6.167, 18.958], [1.379, 7.696, 24.64], [9.032, 2.444, 22.638], [5.188, 0.694, 23.12], [6.679, 7.608, 15.349], [7.499, 9.585, 18.939], [8.575, 0.668, 16.686], [10.438, 0.696, 23.122], [4.89, 0.69, 20.992], [6.249, 7.727, 19.221], [3.502, 9.391, 20.484], [6.629, 7.691, 24.646], [3.867, 5.865, 20.47], [6.07, 0.646, 19.299], [7.776, 9.445, 24.217], [3.529, 2.541, 20.505], [7.578, 0.816, 20.751], [4.557, 7.948, 12.353], [2.526, 5.944, 24.217], [6.303, 9.443, 22.831], [2.525, 2.445, 24.225], [9.064, 4.195, 24.594], [2.114, 7.26, 17.078], [1.372, 0.694, 24.649], [3.475, 0.917, 15.689], [7.302, 2.213, 18.568], [2.521, 7.477, 20.248], [7.809, 4.342, 20.367], [9.063, 0.693, 24.595], [10.227, 7.897, 20.916], [5.392, 3.196, 16.463], [8.949, 5.972, 20.518], [6.621, 0.694, 24.646], [4.777, 6.493, 15.887], [3.814, 0.696, 24.593], [1.375, 4.198, 24.652], [10.441, 7.696, 23.118], [8.646, 2.565, 20.515], [8.681, 9.263, 17.131], [10.44, 4.193, 23.126], [7.774, 5.881, 15.735], [9.031, 5.946, 22.634], [9.068, 7.698, 24.587], [3.783, 5.941, 22.634], [2.525, 9.448, 24.215], [3.781, 2.448, 22.639], [5.188, 4.19, 23.125], [5.339, 9.169, 14.852], [6.305, 5.939, 22.835], [0.705, 4.007, 19.03], [4.945, 7.728, 21.024], [10.03, 2.331, 19.077], [3.032, 5.889, 15.961], [1.976, 2.322, 18.517], [8.03, 6.414, 18.62], [10.121, 7.653, 17.284], [6.705, 8.12, 17.187], [4.038, 9.624, 16.122], [2.92, 4.608, 17.341], [0.826, 7.87, 19.101], [3.668, 2.609, 17.008], [2.37, 0.81, 20.74], [0.775, 8.186, 15.726], [2.481, 3.216, 15.12], [0.623, 1.216, 14.238], [5.869, 0.568, 17.091], [9.858, 4.487, 17.37], [8.034, 4.956, 17.354], [2.816, 8.755, 10.848], [10.022, 9.622, 18.943], [2.081, 9.582, 18.931], [0.176, 5.951, 19.347], [2.397, 2.036, 13.72], [4.532, 2.064, 18.846], [7.128, 1.944, 16.643], [8.318, 8.634, 15.239]]}, "structure_after_r2SCAN": {"cell_angstrom": [10.5, 10.5, 30.0], "elements": "O O O O Si O Si O O O O O Si O O Si Si Si O Si Si O O O Si O Si O O Si O O O Si O O O O O Si Si O O Si O O O O O Si Si O O O O O O Si Si O Si O O O Si Si O O Si O O Si O Hf Hf O O O O O O O O O O O O Hf O O Hf Hf O O O Hf Hf O O Hf O Hf Hf O Hf Hf Hf Hf O O Hf O Hf O O O O O O O O O O Hf O O O O Hf Hf Hf Hf O O O O Hf O Hf O O Hf O O Te O O O O Te O Zr Zr O Te O O O O Te O O O O Te O Te O", "tags": "010011110010000101000110111100010010000011101100100010111111000110101101212112222211122112221222111211121121112222121111211121222112122222212111111111111111111111111111", "positions_angstrom": [[7.958, 3.794, 7.709], [6.092, 8.502, 10.128], [5.118, 6.359, 5.409], [9.864, 5.05, 6.158], [2.894, 9.714, 9.589], [0.72, 2.816, 9.746], [3.346, 4.315, 11.205], [6.389, 10.086, 12.137], [9.252, 0.925, 7.86], [0.346, 1.408, 5.727], [2.394, 3.552, 12.254], [6.62, 9.999, 7.723], [1.799, 3.466, 8.671], [5.679, 4.941, 7.498], [5.818, 0.955, 5.55], [0.195, 7.813, 12.156], [1.825, 1.175, 6.405], [5.963, 8.552, 11.761], [1.164, 7.209, 6.616], [4.845, 2.131, 6.1], [5.746, 4.946, 5.865], [6.506, 3.662, 9.763], [6.807, 2.252, 11.936], [1.703, 10.051, 6.41], [0.937, 1.314, 10.303], [2.499, 8.939, 14.903], [8.078, 6.39, 11.867], [7.439, 4.89, 11.976], [5.318, 7.782, 7.738], [0.31, 5.913, 7.19], [3.46, 8.271, 6.064], [3.222, 5.959, 11.139], [8.858, 8.914, 8.889], [5.643, 9.071, 8.672], [0.186, 9.916, 16.18], [2.117, 8.838, 8.489], [7.311, 4.863, 5.4], [4.976, 3.59, 5.348], [1.847, 2.175, 7.693], [2.095, 8.552, 6.89], [9.403, 7.5, 9.468], [0.003, 9.326, 12.756], [7.913, 0.559, 10.209], [9.296, 1.217, 6.231], [9.511, 6.744, 12.596], [3.079, 3.845, 9.618], [4.357, 10.012, 8.99], [9.771, 6.56, 8.215], [8.259, 6.7, 10.287], [6.4, 3.652, 8.182], [5.002, 7.804, 6.138], [8.697, 2.614, 5.655], [0.107, 7.795, 10.522], [8.28, 0.032, 5.681], [10.469, 0.127, 9.833], [8.746, 0.731, 12.764], [4.889, 4.057, 11.691], [9.023, 0.003, 9.16], [7.46, 0.775, 11.772], [1.69, 7.345, 12.62], [6.719, 10.214, 6.085], [3.318, 1.574, 5.827], [5.481, 2.404, 7.611], [0.675, 1.314, 11.877], [10.327, 0.444, 12.974], [8.514, 4.124, 6.212], [2.403, 0.699, 9.989], [6.064, 8.851, 5.461], [6.431, 3.73, 11.368], [7.022, 7.503, 12.472], [1.253, 4.799, 7.922], [3.09, 7.446, 11.763], [6.168, 2.553, 22.717], [8.626, 9.646, 20.471], [7.633, 2.551, 24.11], [2.336, 4.422, 19.992], [10.131, 4.171, 20.833], [0.915, 6.054, 22.72], [0.916, 9.558, 22.717], [0.918, 2.556, 22.727], [8.891, 9.566, 22.519], [3.68, 7.807, 24.476], [7.566, 7.77, 20.584], [10.046, 0.742, 20.899], [4.7, 4.219, 20.928], [6.486, 4.299, 24.539], [3.643, 9.568, 22.52], [0.786, 0.828, 19.249], [4.799, 9.489, 18.967], [3.678, 4.305, 24.486], [5.056, 7.802, 23.01], [7.638, 6.05, 24.108], [4.918, 6.288, 18.822], [1.241, 7.806, 24.529], [8.894, 2.554, 22.528], [5.05, 0.804, 23.009], [6.6, 7.7, 15.248], [7.372, 9.678, 18.827], [8.44, 0.753, 16.572], [10.3, 0.806, 23.012], [4.761, 0.796, 20.868], [6.118, 7.82, 19.115], [3.382, 9.496, 20.378], [6.491, 7.801, 24.535], [3.74, 5.968, 20.356], [5.94, 0.745, 19.181], [7.638, 9.555, 24.106], [3.413, 2.655, 20.407], [7.446, 0.918, 20.623], [4.563, 7.915, 12.323], [2.388, 6.054, 24.106], [6.165, 9.553, 22.72], [2.386, 2.555, 24.114], [8.925, 4.305, 24.483], [2.022, 7.288, 16.922], [1.234, 0.803, 24.538], [3.336, 0.972, 15.556], [7.168, 2.301, 18.404], [2.39, 7.574, 20.143], [7.682, 4.423, 20.258], [8.925, 0.803, 24.484], [10.1, 8.008, 20.804], [5.249, 3.267, 16.297], [8.81, 6.055, 20.409], [6.482, 0.804, 24.535], [4.693, 6.614, 15.77], [3.676, 0.806, 24.482], [1.237, 4.307, 24.541], [10.303, 7.806, 23.007], [8.533, 2.656, 20.42], [8.569, 9.366, 17.039], [10.302, 4.303, 23.015], [7.711, 5.98, 15.594], [8.892, 6.056, 22.523], [8.93, 7.807, 24.476], [3.645, 6.051, 22.523], [2.387, 9.558, 24.104], [3.643, 2.558, 22.528], [5.05, 4.3, 23.014], [5.238, 9.267, 14.735], [6.167, 6.049, 22.724], [0.574, 4.108, 18.914], [4.82, 7.833, 20.901], [9.909, 2.436, 18.968], [2.975, 5.952, 15.823], [1.853, 2.421, 18.386], [7.901, 6.476, 18.493], [10.018, 7.731, 17.18], [6.612, 8.217, 17.072], [3.913, 9.665, 15.984], [2.877, 4.706, 17.221], [0.7, 7.961, 19.025], [3.55, 2.704, 16.929], [2.239, 0.928, 20.624], [0.653, 8.23, 15.638], [2.354, 3.262, 15.05], [0.616, 1.175, 14.222], [5.732, 0.658, 16.959], [9.765, 4.608, 17.234], [7.944, 5.05, 17.213], [2.822, 8.74, 10.843], [9.895, 9.72, 18.826], [1.96, 9.675, 18.84], [0.047, 6.049, 19.248], [2.38, 1.99, 13.746], [4.417, 2.177, 18.741], [6.987, 2.016, 16.509], [8.232, 8.739, 15.132]]}, "run_times": ["melt and quench of 2 cells with the learned potential PET-MAD, 64 runs (168 atoms): 2,189 to 7,628 s each on 4 vCPUs (AMD EPYC, Intel Xeon).", "r²SCAN relaxation, 128 runs (168 atoms): 124 to 956 s each on 16 vCPUs (AMD EPYC, Intel Xeon).", "HSE06 single point, 3 runs (168 atoms): 392 to 545 s each on 16 vCPUs (AMD EPYC)."]}